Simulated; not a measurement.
{"formula": "Cr2O3", "space_group": "R-3c", "property": "relaxed structure and ground state", "method": {"name": "BLYP", "program": "dft", "in_general": "The crystal is relaxed with density functional theory in a plane-wave PAW code, using BLYP, a GGA functional, with spin. DFT starts from a learned potential's guess (PET-MAD or PET-OMat) where that lies near the starting structure, and from the starting structure too where the guess goes far. A few collinear magnetic orders are tried wherever a moment survives, and the relaxation keeps the starting symmetry unless such an order lowers it. All this is at 0 K, for perfectly ordered crystals, without zero-point energy, spin–orbit coupling, a Hubbard U or long-range dispersion forces."}, "values": {"volume_Å3_per_atom": 10.05, "density_g_per_cm3": 5.02, "formation_energy_eV_per_atom": -2.122, "band_gap_eV": 1.62, "least_direct_gap_eV": 1.65, "magnetic_order": "antiferromagnetic", "net_spin_moment_μB_per_formula_unit": 0.0, "largest_atomic_spin_moment_μB": 2.27}, "structure": {"cell": {"a": 5.002, "c": 13.911}, "sites": [["Cr", "12c", 0, 0, 0.1538], ["O", "18e", 0.3099, 0, 0.25]], "relaxed_in": "BLYP", "starting_structure": "a measured one from the Crystallography Open Database", "before_relaxation": {"space_group": "R-3c", "cell": {"a": 4.957, "c": 13.592}, "sites": [["Cr", "12c", 0, 0, 0.1525], ["O", "18e", 0.3057, 0, 0.25]]}}, "measured": ["Measured at an unlisted temperature: a = 4.957 Å and c = 13.592 Å (Sawada, Materials Research Bulletin, 1994; COD 9015000). The relaxed volume is 4.2% larger. In the measured cell, the relaxed fractional coordinates put every atom within 0.03 Å of its measured place."], "notes_on_the_results": {"notes": ["Relaxed Cr₂O₃: space group R-3c, 10 atoms in the primitive cell, 10.05 Å³ per atom, 5.02 g/cm³", "Neighbours: Cr has 6 O (3 at 1.99 and 3 at 2.05 Å) [CrO₆ octahedron, angles 82 to 98°]. O has 4 Cr (2 at 1.99 and 2 at 2.05 Å). The shortest Cr–Cr distance is 2.68 Å.", "Formation energy: −2.122 eV per atom, from antiferromagnetic bcc Cr (space group Im-3m) and O₂ molecules.", "Magnetism: antiferromagnetic, with no net moment. Spins are opposed in all of the Cr–Cr pairs at 2.68 Å and in all at 2.91 Å. The spins form alternating (012) layers, 1.4 to 2.3 Å apart. The moments within atomic spheres, whose radii are about 0.4 of each atom's shortest bond and so grow with it, are Cr ±2.27 μB.", "This is the lowest state found from 12 collinear starts. On the structure relaxed from parallel spins, rougher runs with fewer k-points give the states these energies in meV per Cr, by the share of Cr–Cr pairs that are opposed: this order (all at 2.76 Å, all at 2.97 Å and none at 3.72 Å), −85; all at 2.76 Å, 2/3 at 2.97 Å and 1/3 at 3.72 Å, −59; all at 2.76 Å, half at 2.97 Å and half at 3.72 Å, −45; none at 2.76 Å, all at 2.97 Å and all at 3.72 Å, −41; parallel, 0. With each relaxed and with the full k-points, this state lies 110 meV per Cr below parallel spins. The list leaves out further states, from −34 up.", "Band gap (BLYP): 1.62 eV, indirect, from a point near k = (0.22, 0.22, 0) to a point near k = (0, 0.37, 0.68). The least direct gap is 1.65 eV, at a point near k = (0, 0.38, 0.75). Here k is in the reciprocal axes of the conventional cell."]}, "run_times": {"this_calculation": ["BLYP single point, 17 runs: from 3 s (10 atoms, 5×5×5 k-mesh, spin-polarised, light settings) to 42 s (20 atoms, 64 k-points, spin-polarised, light settings) on 4 vCPUs (Intel Xeon), summing to 2.9 min.", "BLYP relaxation, 2 runs (10 atoms, spin-polarised): 25 s (108 k-points, 6 steps) and 36 s (6×6×6 k-mesh, 8 steps) on 4 vCPUs (Intel Xeon).", "BLYP relaxation (20 atoms, 48 k-points, spin-polarised, 7 steps): 19 s on 16 vCPUs (Intel Xeon).", "BLYP single point with band energies, 3 runs (10 atoms, 432 k-points, spin-polarised): from 17 s (bands at 8 k-points) to 35 s (bands at 66 k-points) on 4 vCPUs (Intel Xeon), summing to 72 s.", "Together these used 25 vCPU-minutes."]}}